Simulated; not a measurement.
{"formula": "Mg2TaWO6", "space_group": "R3", "property": "band gap and magnetic moments under pressure", "method": {"name": "r²SCAN+U (U = 3 eV on W), from cells of slightly less and more volume with the shape and atoms relaxed, at 0 K", "program": "dft", "known_error": "In our tests of r²SCAN on nine mostly stiff crystals without moments, the gap's dE/d ln V was on average 1.0 eV from the measured one and its dE/dP 7 meV per GPa, though a soft crystal's error per GPa can be many times that, and those tests say nothing of a magnet's slopes."}, "notes": ["The slopes leave out spin–orbit coupling, which can change them.", "The remaining notes are on the crystal's structure and ground state.", "The gap in r²SCAN+U may be too narrow, but a U on Mo or W can also open a gap in a crystal that is really a metal.", "The magnetic orders were compared without spin–orbit coupling, which is strong on W, and can change which is lowest.", "r²SCAN+U can choose the wrong magnetic order, or give one to a crystal that really has none."], "caution": "The crystal's structure or ground state is in some doubt; see the notes after the results.", "values": {"gap_slope_with_pressure_meV_per_GPa": -10.1, "gap_slope_with_log_volume_eV": 1.88, "least_direct_gap_slope_with_log_volume_eV": 1.7, "log_moment_slope_with_log_volume": 0.15, "hydrostatic_bulk_modulus_GPa": 186}, "structure": {"cell": {"a": 5.23, "c": 14.097}, "sites": [["Mg", "3a", 0, 0, 0], ["Mg", "3a", 0, 0, 0.4964], ["Ta", "3a", 0, 0, 0.2049], ["W", "3a", 0, 0, 0.7041], ["O", "9b", 0.0282, 0.6885, 0.2732], ["O", "9b", 0.0404, 0.3709, 0.7778]], "relaxed_in": "r²SCAN+U (U = 3 eV on W)", "starting_structure": "a calculated one from the Alexandria database"}, "ground_state": {"method": "r²SCAN+U", "program": "dft", "energy_above_hull_meV_per_atom": 113, "band_gap_eV": 2.67, "band_gap_with_spin_orbit_eV": 2.44, "magnetic_order": "antiferromagnetic"}, "notes_on_the_results": {"notes": ["With 2% less and more volume (steps of 0.02 in ln V), and the shape and atoms relaxed, in the same magnetic order, the pressure changes by +3.85 and −3.57 GPa, which is a bulk modulus of 186 GPa. Each 1% of volume changes a by 0.30% and c by 0.39%.", "The r²SCAN+U gap changes by −37 meV when squeezed and by +38 meV when stretched, so dE/d ln V is 1.88 eV and dE/dP is −10.1 meV per GPa.", "The least direct gap changes by −34 meV when squeezed and by +34 meV when stretched, so its dE/d ln V is 1.70 eV and its dE/dP is −9.1 meV per GPa.", "The integral of the spin density's size, which is 0.30 μB per atom, changes by −0.29% when squeezed and by +0.30% when stretched, so d ln m/d ln V is 0.15.", "The remaining notes are on the crystal's structure and ground state.", "Learned potentials relaxed some other structures of this formula and put them higher, and DFT didn't calculate them, so one may still be lower.", "The lowest calculated mixture of competing phases rests on the fitted energy of W, with which that metal's compounds are usually off by 0.1 eV for each of its atoms, and seldom by over 0.3. Alloys and other metal-rich compounds of W are left out in r²SCAN+U, and one of them might lower the mixture."]}, "run_times": {"this_property": ["r²SCAN+U relaxation in a fixed cell, 5 runs (20 atoms, 196 k-points, spin-polarised): from 19 s (3 steps) to 51 s (5 steps) on 16 vCPUs, summing to 2.7 min.", "r²SCAN+U single point with band energies, 3 runs (20 atoms, 196 k-points, bands at 31 k-points, spin-polarised): 14 to 17 s each on 16 vCPUs, summing to 48 s.", "Together these used 55 vCPU-minutes."]}}